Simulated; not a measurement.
{"formula": "Ni2PtSi", "space_group": "Fmmm", "property": "relaxed structure and formation energy", "method": {"name": "r²SCAN", "program": "dft", "known_error": "On alloys and other crystals with few anions or none in our tests, it missed measured formation enthalpies by 0.05 eV per atom and volumes by 1.5% on average. Its competing phases and elements may have used any of our builds. Put on one zero, their energies agreed within 0.13 meV per atom in nine of ten, but about one magnetic run in fifty ended in another state."}, "notes": ["A learned potential took the relaxation's first steps, and DFT finished it. No distortion of lower symmetry was looked for, except any that an order of spins or orbitals brings, so the crystal may be unstable against one.", "The values with spin–orbit coupling rest on a further run, with no atom moved. All the others leave it out.", "The hull is built from a list of measured and predicted phases of these elements, in the same method. Most of those were relaxed by a learned potential and then loosely by DFT, which in a few left the potential's cell as it was.", "In our tests the cohesive energies of 22 transition metals missed by 0.4 eV per atom on average, and a compound carries its elements' errors in proportion.", "The states at the Fermi level are averaged over about 0.1 eV.", "A label such as Ni1 counts that element's sites, in the structure's order.", "The formation energy is relative to ferromagnetic fcc Ni, fcc Pt and diamond Si.", "Our list of phases has no other structure of this formula, so none was compared."], "structure": {"cell": {"a": 7.024, "b": 7.336, "c": 7.393}, "sites": [["Ni", "8f", 0.25, 0.25, 0.25], ["Ni", "8i", 0, 0, 0.2127], ["Pt", "8g", 0.2918, 0, 0], ["Si", "8h", 0, 0.2316, 0]], "relaxed_in": "r²SCAN", "before_relaxation": {"source": "a calculated one from the Alexandria database", "space_group": "Fmmm", "cell": {"a": 7.102, "b": 7.412, "c": 7.471}, "sites": [["Ni", "8f", 0.25, 0.25, 0.25], ["Ni", "8i", 0, 0, 0.2112], ["Pt", "8g", 0.2931, 0, 0], ["Si", "8h", 0, 0.232, 0]]}}, "values": {"formation_energy_eV_per_atom": -0.458, "energy_above_hull_meV_per_atom": 51, "cohesive_energy_eV_per_atom": 5.37, "band_gap_eV": 0.0, "states_at_fermi_level_per_eV_per_atom": 0.3, "unenhanced_sommerfeld_coefficient_mJ_per_K2_per_mol_of_atoms": 0.7, "density_g_per_cm3": 11.88, "volume_Å3_per_atom": 11.9, "magnetic_order": "none", "formation_energy_with_spin_orbit_eV_per_atom": -0.452, "band_gap_with_spin_orbit_eV": 0.0, "states_at_fermi_level_with_spin_orbit_per_eV_per_atom": 0.3, "dimensions_of_bonding": 3, "is_polar": false, "nearest_neighbours_Å": {"Ni–Si": 2.31, "Pt–Si": 2.45}, "neighbours": {"Ni1": "4 Si at 2.55 Å, 4 Ni at 2.55 Å and 4 Pt at 2.62 Å [cuboctahedron]", "Ni2": "4 Si (2 at 2.31 and 2 at 2.90 Å), 4 Ni at 2.55 Å and 4 Pt at 2.58 Å", "Pt": "4 Si (2 at 2.45 and 2 at 2.66 Å), 8 Ni (4 at 2.58 and 4 at 2.62 Å) and 1 Pt at 2.93 Å", "Si": "8 Ni (2 at 2.31, 4 at 2.55 and 2 at 2.90 Å) and 4 Pt (2 at 2.45 and 2 at 2.66 Å) [cuboctahedron]"}, "shortest_distances_of_other_pairs_Å": {"Si–Si": 3.4}, "lowest_mixture_of_other_formulas": [{"formula": "Ni3Si", "space_group": "Pm-3m", "share_of_atoms": 0.556, "formation_energy_eV_per_atom": -0.437, "structure_is_from": "the Materials Project"}, {"formula": "Pt2Si", "space_group": "I4/mmm", "share_of_atoms": 0.333, "formation_energy_eV_per_atom": -0.769, "structure_is_from": "the Materials Project"}, {"formula": "Ni3Pt", "space_group": "Pm-3m", "share_of_atoms": 0.111, "formation_energy_eV_per_atom": -0.09, "structure_is_from": "the Materials Project"}], "energy_above_that_mixture_meV_per_atom": 51}, "notes_on_the_results": {"notes": ["The relaxed crystal is itself among the listed phases, one from Alexandria.", "No lower state came from starting with parallel spins.", "It has no gap, as the valence and conduction bands overlap, by at least 0.49 eV.", "With spin–orbit coupling it has no gap, as the valence and conduction bands overlap by at least 0.44 eV. Without it there is none, as they overlap by at least 0.49 eV. The two overlaps come from different k-points, so a change in them needn't all be the coupling's."]}, "run_times": {"relaxation_and_ground_state": ["The learned potential PET-OMat, first guess at the structure, which DFT may not use (8 atoms): 11 s on 4 vCPUs (Intel Xeon).", "r²SCAN single point, 5 runs (8 atoms): from 7 s (7×7×7 k-mesh, light settings) to 16 s (10×10×10 k-mesh) on 4 vCPUs (AMD EPYC), summing to 57 s.", "r²SCAN relaxation (8 atoms, 384 k-points, 6 steps): 8 s on 16 vCPUs (AMD EPYC).", "r²SCAN single point with band energies, 2 runs (8 atoms, 8×8×8 k-mesh): 9 s (bands at 366 k-points) and 18 s (bands at 1,169 k-points) on 16 vCPUs.", "r²SCAN single point with band energies, 2 runs (8 atoms, 8×8×8 k-mesh): 10 s (bands at 22 k-points) and 14 s (bands at 30 k-points) on 4 vCPUs (AMD EPYC).", "r²SCAN single point with density of states (8 atoms, 6×6×6 k-mesh, 12×12×12 k-mesh for the density of states): 9 s on 4 vCPUs (AMD EPYC).", "r²SCAN+SOC single point with density of states (8 atoms, 6×6×6 k-mesh, 12×12×12 k-mesh for the density of states): 20 s on 16 vCPUs (AMD EPYC).", "r²SCAN+SOC single point with band energies (8 atoms, 6×6×6 k-mesh, bands at 11 k-points): 15 s on 16 vCPUs (Intel Xeon).", "Together these used 25 vCPU-minutes."]}}